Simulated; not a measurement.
{"formula": "Zn2AsPO7", "space_group": "Cm", "property": "refractive index and optical absorption", "method": {"name": "r²SCAN by independent particles, moved to HSE06's gap, without excitons, local fields, phonons or spin–orbit coupling", "program": "dft", "known_error": "In our tests on 54 crystals with direct gaps over 1.2 eV, it missed the refractive index measured below the gap by 3% on average, while Abbe numbers were about a quarter too high, and absorption near the edge was often only half the measured."}, "notes": ["The remaining notes are on the crystal's structure and ground state.", "The gap in r²SCAN is typically 20 to 30% too narrow, by our tests."], "values": {"refractive_index_at_long_wavelengths": 1.75, "electronic_permittivity": 3.05, "refractive_index_at_589_nm": 1.77, "refractive_index_at_589_nm_by_polarisation": {"at 36° from c": 1.75, "along b": 1.77, "at 52° from a": 1.78}, "birefringence_at_long_wavelengths": 0.032, "birefringence_at_589_nm": 0.034, "abbe_number": 56, "onset_of_direct_absorption_at_1_per_μm_eV": 5.58, "onset_above_band_gap_eV": 0.84, "onset_of_direct_absorption_at_10_per_μm_eV": 6.47, "direct_absorption_at_589_nm_per_μm": 0, "efficiency_of_an_ideal_solar_cell_0.5_μm_thick_by_direct_absorption_percent": 0.0}, "structure": {"cell": {"a": 6.682, "b": 8.31, "c": 4.726, "beta": 106.42}, "sites": [["Zn", "4b", 0, 0.1927, 0], ["As", "2a", 0.258, 0, 0.6182], ["P", "2a", 0.6954, 0, 0.4389], ["O", "2a", 0.0975, 0, 0.2756], ["O", "2a", 0.5096, 0, 0.5876], ["O", "2a", 0.8853, 0, 0.7164], ["O", "4b", 0.1893, 0.3481, 0.2607], ["O", "4b", 0.2527, 0.1678, 0.8145]], "relaxed_in": "r²SCAN", "starting_structure": "a calculated one from the Open Quantum Materials Database"}, "ground_state": {"method": "r²SCAN", "program": "dft", "energy_above_hull_meV_per_atom": 13, "magnetic_order": "none"}, "notes_on_the_results": {"notes": ["Every transition is moved up by 1.34 eV, which makes the least direct gap 5.17 eV, as in HSE06. The band gap in HSE06 is 4.73 eV, and without phonons nothing is absorbed between the two.", "The transition across r²SCAN's least direct gap, at Γ, is weak: its Kane energy 2|p|²/m is 0.04 eV, as a mean over polarisations. The first transition at that point whose mean Kane energy is 1 eV or more lies 0.38 eV higher.", "Direct absorption that is under 1 per μm, but can still matter in a thick piece, begins at the least direct gap of 5.17 eV.", "Some polarisation reaches 1 per μm at 5.54 eV, and at 5.75 eV all of them do, a spread of 0.20 eV. The first polarisation lies at 11° from c and the last at 45° from a, 73° apart.", "Up to 12 eV, the mean ε₂, smoothed, has peaks of 1.8 at 7.3 eV and 1.7 at 8.2 eV.", "The onsets share the error of HSE06's gap. In our tests on crystals other than halides to which it gave 4 to 6 eV, HSE06 missed 14 measured band gaps by 0.4 eV on average, nearly always too narrow, and 28 edges of absorption by as much, either way."]}, "run_times": {"this_property": ["HSE06 single point with band energies (11 atoms, 48 k-points, bands at 3 k-points): 19 s on 16 vCPUs (AMD EPYC).", "r²SCAN single point with independent-particle optics, 2 runs (11 atoms, 144 k-points): 25 s (1 k-point for the optics, 19 empty bands) and 5.0 min (30 empty bands) on 4 vCPUs (AMD EPYC).", "Together these used 27 vCPU-minutes."]}}